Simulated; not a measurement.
{"formula": "Hf2Zr3Ga3", "space_group": "P6_3/mcm", "property": "relaxed structure and formation energy", "method": {"name": "r²SCAN", "program": "dft", "known_error": "On alloys and other crystals with few anions or none in our tests, it missed measured formation enthalpies by 0.05 eV per atom and volumes by 1.5% on average. Its competing phases and elements may have used any of our builds. Put on one zero, their energies agreed within 0.13 meV per atom in nine of ten, but about one magnetic run in fifty ended in another state."}, "notes": ["A learned potential took the relaxation's first steps, and DFT finished it. No distortion of lower symmetry was looked for, except any that an order of spins or orbitals brings, so the crystal may be unstable against one.", "The values with spin–orbit coupling rest on a further run, with no atom moved and the spins started along c. All the others leave it out.", "The hull is built from a list of measured and predicted phases of these elements, in the same method. Most of those were relaxed by a learned potential and then loosely by DFT, which in a few left the potential's cell as it was.", "In our tests the cohesive energies of 22 transition metals missed by 0.4 eV per atom on average, and a compound carries its elements' errors in proportion.", "The states at the Fermi level are averaged over about 0.1 eV.", "The formation energy is relative to hcp Hf, ω-Zr (lower in r²SCAN than its usual form) and α-Ga.", "Our list of phases has no other structure of this formula, so none was compared."], "caution": "Some of these results are doubtful; see the notes after them.", "structure": {"cell": {"a": 8.032, "c": 5.747}, "sites": [["Hf", "4d", "1/3", "2/3", 0], ["Zr", "6g", 0.2443, 0, 0.25], ["Ga", "6g", 0.6067, 0, 0.25]], "relaxed_in": "r²SCAN", "before_relaxation": {"source": "a guess, made by putting other elements into another crystal's structure, and relaxing or resizing it with learned potentials", "space_group": "P6_3/mcm", "cell": {"a": 8.061, "c": 5.693}, "sites": [["Hf", "4d", "1/3", "2/3", 0], ["Zr", "6g", 0.2426, 0, 0.25], ["Ga", "6g", 0.6051, 0, 0.25]]}}, "values": {"formation_energy_eV_per_atom": -0.564, "energy_above_hull_meV_per_atom": 0, "cohesive_energy_eV_per_atom": 5.35, "band_gap_eV": 0.0, "states_at_fermi_level_per_eV_per_atom": 0.76, "unenhanced_sommerfeld_coefficient_mJ_per_K2_per_mol_of_atoms": 1.79, "density_g_per_cm3": 8.69, "volume_Å3_per_atom": 20.07, "magnetic_order": "antiferromagnetic", "kind_of_order_is_decided_in_this_method": false, "net_moment_μB_per_formula_unit": 0.0, "formation_energy_with_spin_orbit_eV_per_atom": -0.565, "band_gap_with_spin_orbit_eV": 0.0, "states_at_fermi_level_with_spin_orbit_per_eV_per_atom": 0.76, "dimensions_of_bonding": 3, "is_polar": false, "nearest_neighbours_Å": {"Zr–Ga": 2.76, "Hf–Ga": 2.86}, "neighbours": {"Hf": "6 Ga at 2.86 Å, 2 Hf at 2.87 Å and 6 Zr at 3.41 Å", "Zr": "5 Ga (2 at 2.76, 1 at 2.91 and 2 at 3.11 Å), 6 Zr (2 at 3.40 and 4 at 3.48 Å) and 4 Hf at 3.41 Å", "Ga": "5 Zr (2 at 2.76, 1 at 2.91 and 2 at 3.11 Å) and 4 Hf at 2.86 Å"}, "shortest_distances_of_other_pairs_Å": {"Ga–Ga": 3.35}, "lowest_mixture_of_other_formulas": [{"formula": "HfZr2Ga2", "space_group": "P4/mbm", "share_of_atoms": 0.938, "formation_energy_eV_per_atom": -0.599, "structure_is_from": "Alexandria"}, {"formula": "Hf", "share_of_atoms": 0.062}], "energy_above_that_mixture_meV_per_atom": -2}, "notes_on_the_results": {"notes": ["The relaxed crystal is itself among the listed phases, one built by analogy with a form of Zr₃Ti₂Ga₃.", "The magnetic order is undecided, since the lowest states are too close to rank with confidence. DFT often gives a metal weak moments that the real one lacks, so this one's may not be real."]}, "run_times": {"relaxation_and_ground_state": ["The learned potential PET-MAD, first guess at the structure, which DFT may not use (16 atoms): 12 s on 4 vCPUs (AMD EPYC).", "r²SCAN single point, 5 runs (16 atoms): from 9 s (150 k-points, light settings) to 41 s (150 k-points, spin-polarised, light settings) on 4 vCPUs (AMD EPYC), summing to 1.9 min.", "r²SCAN single point, 8 runs (spin-polarised): from 25 s (16 atoms, 324 k-points) to 1.7 min (32 atoms, 75 k-points, light settings) on 16 vCPUs (AMD EPYC), summing to 7.7 min.", "r²SCAN relaxation, 3 runs (16 atoms): from 14 s (175 k-points, 5 steps) to 37 s (324 k-points, spin-polarised, 4 steps) on 16 vCPUs (AMD EPYC), summing to 74 s.", "r²SCAN single point with band energies (16 atoms, 324 k-points, bands at 78 k-points, spin-polarised): 59 s on 16 vCPUs (AMD EPYC).", "r²SCAN single point with density of states (16 atoms, 80 k-points, 640-point k-mesh for the density of states, spin-polarised): 18 s on 16 vCPUs (AMD EPYC).", "r²SCAN+SOC single point with density of states (16 atoms, 80 k-points, 640-point k-mesh for the density of states): 82 s on 16 vCPUs (AMD EPYC).", "Together these used 3.2 vCPU-hours."]}}